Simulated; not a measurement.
{"formula": "GdYCu2O2Te2", "space_group": "P4mm", "property": "relaxed structure and formation energy", "method": {"name": "r²SCAN", "program": "dft", "known_error": "On compounds other than oxides and halides in our tests, it missed measured formation enthalpies by 0.06 eV per atom and volumes by 1.6% on average. Its competing phases and elements may have used any of our builds. Put on one zero, their energies agreed within 0.13 meV per atom in nine of ten, but about one magnetic run in fifty ended in another state."}, "notes": ["A learned potential took the relaxation's first steps, and DFT finished it. No distortion of lower symmetry was looked for, except any that an order of spins or orbitals brings, so the crystal may be unstable against one.", "The values with spin–orbit coupling rest on a further run, with no atom moved and the spins started along c. All the others leave it out.", "The hull is built from a list of measured and predicted phases of these elements, in the same method. Most of those were relaxed by a learned potential and then loosely by DFT, which in a few left the potential's cell as it was.", "In our tests the cohesive energies of 22 transition metals missed by 0.4 eV per atom on average, and a compound carries its elements' errors in proportion.", "A label such as Te1 counts that element's sites, in the structure's order.", "Our list of phases has no other structure of this formula, so none was compared.", "Its gap is called direct or indirect in the zone of the magnetic cell, which is twice as large as the crystal's primitive cell and folds its bands.", "The gap in r²SCAN is typically 20 to 30% too narrow, by our tests.", "With spin–orbit coupling a gap in r²SCAN is usually too narrow, so it needn't be nearer the real one than the gap without.", "r²SCAN can choose the wrong magnetic order, or give one to a crystal that really has none."], "values": {"formation_energy_eV_per_atom": -2.003, "energy_above_hull_meV_per_atom": 39, "cohesive_energy_eV_per_atom": 5.27, "band_gap_eV": 1.59, "gap_is_direct": true, "least_direct_gap_eV": 1.59, "density_g_per_cm3": 7.3, "volume_Å3_per_atom": 18.78, "magnetic_order": "antiferromagnetic", "kind_of_order_is_decided_in_this_method": true, "net_moment_μB_per_formula_unit": 0.0, "formation_energy_with_spin_orbit_eV_per_atom": -1.997, "band_gap_with_spin_orbit_eV": 1.37, "dimensions_of_bonding": 3, "is_polar": true, "nearest_neighbours_Å": {"Y–O": 2.26, "Gd–O": 2.29, "Cu–Te": 2.65}, "neighbours": {"Gd": "4 O at 2.29 Å and 4 Te at 3.38 Å [GdO₄Te₄ square antiprism; 1 more Te at 4.06 Å]", "Y": "4 O at 2.26 Å and 4 Te at 3.40 Å [YO₄Te₄ square antiprism; 1 more Te at 4.03 Å]", "Cu": "4 Te at 2.65 Å and 4 Cu at 2.83 Å [CuTe₄ tetrahedron, angles 98 to 115°]", "O": "2 Y at 2.26 Å and 2 Gd at 2.29 Å", "Te1": "4 Cu at 2.65 Å and 4 Y at 3.40 Å", "Te2": "4 Cu at 2.65 Å and 4 Gd at 3.38 Å"}, "shortest_distances_of_other_pairs_Å": {"Gd–Y": 3.57}, "lowest_mixture_of_other_formulas": [{"formula": "Cu7Te4", "space_group": "P-3m1", "share_of_atoms": 0.344, "formation_energy_eV_per_atom": -0.081, "structure_is_from": "OQMD"}, {"formula": "Gd2O2Te", "space_group": "I4/mmm", "share_of_atoms": 0.312, "formation_energy_eV_per_atom": -3.189, "structure_is_from": "the Materials Project"}, {"formula": "Y2O2Te", "space_group": "I4/mmm", "share_of_atoms": 0.312, "formation_energy_eV_per_atom": -3.255, "structure_is_from": "the Materials Project"}, {"formula": "Cu", "share_of_atoms": 0.031}], "energy_above_that_mixture_meV_per_atom": 39}, "structure": {"cell": {"a": 4.002, "c": 9.385}, "sites": [["Gd", "1a", 0, 0, 0], ["Y", "1b", 0.5, 0.5, 0.2319], ["Cu", "2c", 0.5, 0, 0.6176], ["O", "2c", 0.5, 0, 0.1196], ["Te", "1a", 0, 0, 0.4328], ["Te", "1b", 0.5, 0.5, 0.802]], "relaxed_in": "r²SCAN", "before_relaxation": {"source": "a calculated one from the Open Quantum Materials Database", "space_group": "P4mm", "cell": {"a": 4.01, "c": 9.37}, "sites": [["Gd", "1a", 0, 0, 0], ["Y", "1b", 0.5, 0.5, 0.2322], ["Cu", "2c", 0.5, 0, 0.6169], ["O", "2c", 0.5, 0, 0.1179], ["Te", "1a", 0, 0, 0.4306], ["Te", "1b", 0.5, 0.5, 0.8026]]}}, "notes_on_the_results": {"notes": ["Through its 4 O and 4 Te, Gd shares faces with 4 Gd, edges with 4 Y and 4 Cu, and corners with 4 Gd and 8 Cu. Through its 4 O and 4 Te, Y shares faces with 4 Y, edges with 4 Gd and 4 Cu, and corners with 4 Y and 8 Cu. Through its 4 Te, Cu shares edges with 2 Gd, 2 Y and 4 Cu, and corners with 4 Gd, 4 Y and 4 Cu (Cu–Te–Cu 98°).", "The formation energy is relative to ferromagnetic hcp Gd, hcp Y (ferromagnetic in r²SCAN, unlike the real metal; the moments lower that metal by about 40 meV per Y atom), fcc Cu, O₂ molecules and trigonal Te."]}, "run_times": {"relaxation_and_ground_state": ["The learned potential PET-OMat, first guess at the structure, which DFT may not use (8 atoms): 7 s on 4 vCPUs (Intel Xeon).", "r²SCAN single point, 9 runs (spin-polarised): from 12 s (8 atoms, 64 k-points, light settings) to 59 s (16 atoms, 128 k-points) on 4 vCPUs (Intel Xeon), summing to 4.0 min.", "r²SCAN relaxation (8 atoms, 64 k-points, spin-polarised, 6 steps): 28 s on 4 vCPUs (Intel Xeon).", "r²SCAN single point with band energies, 2 runs (16 atoms, 128 k-points, spin-polarised): 30 s (bands at 21 k-points) and 54 s (bands at 43 k-points) on 16 vCPUs (Intel Xeon).", "r²SCAN single point with band energies (16 atoms, 36 k-points, bands at 12 k-points, spin-polarised): 38 s on 4 vCPUs (Intel Xeon).", "r²SCAN+SOC single point with band energies, 2 runs (16 atoms, 36 k-points): 14 s (bands at 12 k-points) and 15 s (with a search for the band edges over many further k-points) on 16 vCPUs (AMD EPYC).", "Together these used 51 vCPU-minutes."]}}